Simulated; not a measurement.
{"material": "amorphous Si₈₆Ge₁₄ oxide", "nominal_atomic_percent": {"Ge": 4.67, "O": 66.67, "Si": 28.67}, "how_its_cells_were_made": "The learned potential PET-MAD-S 1.6 cooled 6 melts of about 100 atoms (starting temperature 4200 to 4500 K) at 92 to 99 K/ps, with its pressure corrected to DFT's, to 45% of their starting temperature, and then to 300 K in a few ps. VASP, in r²SCAN+rVV10 without spin, then relaxed each glass's atoms and volume at 0 K. Springs kept the hot anions from pairing. So fast a quench leaves more disorder than a real glass has, and the composition may really crystallise or unmix.", "cell": "Number 3 of 6. One cell's values scatter about the glass's.", "atoms_in_the_cell": {"Ge": 5, "O": 66, "Si": 28}, "structure": {"method": "A learned potential's quench, last relaxed in r²SCAN+rVV10 by our DFT code.", "cubic_cell_side_angstrom": 11.395, "positions_angstrom": {"Ge": [[6.11, 9.57, 1.16], [7.5, 7.22, 7.51], [2.38, 7.55, 2.81], [6.77, 7.15, 10.56], [5.5, 4.39, 11.37]], "O": [[7.66, 5.92, 9.52], [6.07, 11.16, 0.41], [2.59, 6.37, 4.08], [9.78, 5.63, 2.16], [0.61, 1.16, 0.33], [8.9, 1.74, 4.02], [10.97, 5.85, 4.52], [2.92, 11.19, 7.71], [8.39, 5.56, 4.45], [8.31, 7.68, 11.29], [2.79, 9.05, 3.64], [8.32, 10.36, 10.85], [9.74, 4.63, 6.48], [0.86, 7.74, 1.89], [2.1, 2.55, 10.14], [7.39, 9.27, 2.32], [6.41, 10.52, 9.08], [11.36, 0.86, 4.15], [4.95, 5.12, 3.96], [4.69, 7.24, 5.48], [0.61, 5.43, 0.66], [4.59, 3.54, 10.15], [9.82, 9.25, 1.33], [4.62, 9.34, 1.98], [10.76, 3.29, 1.42], [10.51, 10.14, 7.8], [9.2, 0.9, 8.53], [10.33, 8.96, 10.15], [5.36, 9.52, 4.5], [1.59, 9.33, 8.91], [3.45, 5.13, 6.22], [5.94, 8.62, 11.12], [4.04, 0.07, 3.5], [4.42, 1.0, 5.93], [9.66, 4.93, 11.02], [5.07, 9.35, 7.08], [0.14, 3.28, 5.15], [7.09, 8.14, 6.07], [8.86, 8.09, 8.08], [2.98, 6.74, 1.32], [7.34, 5.6, 6.93], [9.66, 1.92, 10.9], [4.36, 2.62, 3.75], [6.26, 7.81, 8.77], [7.21, 4.01, 11.32], [4.07, 9.43, 9.43], [9.98, 0.81, 1.86], [0.39, 0.77, 9.08], [11.36, 7.55, 8.28], [6.42, 1.12, 4.39], [9.38, 10.47, 3.66], [2.53, 11.36, 10.33], [10.87, 1.12, 6.65], [9.34, 7.84, 3.53], [6.82, 3.35, 3.14], [2.46, 6.99, 7.95], [7.23, 1.33, 10.12], [4.83, 3.99, 1.52], [5.48, 6.11, 11.16], [2.63, 4.59, 8.68], [7.57, 3.31, 5.62], [1.92, 1.55, 5.96], [8.53, 3.44, 9.13], [0.9, 5.21, 6.76], [3.59, 2.29, 8.0], [1.54, 7.26, 10.49]], "Si": [[1.48, 6.8, 0.64], [8.29, 4.6, 10.24], [4.8, 1.19, 4.39], [5.25, 3.8, 3.07], [7.45, 2.37, 4.29], [8.25, 4.76, 5.86], [5.45, 9.31, 8.64], [9.91, 0.6, 3.45], [0.39, 1.71, 5.47], [10.54, 4.83, 0.98], [2.79, 10.36, 9.09], [1.39, 1.11, 10.32], [4.18, 9.86, 3.43], [3.26, 3.24, 9.27], [10.26, 8.71, 8.54], [9.63, 6.25, 3.64], [1.43, 7.73, 8.95], [8.98, 9.2, 2.73], [8.66, 1.91, 9.65], [2.37, 5.47, 7.37], [11.17, 4.75, 5.71], [5.56, 8.56, 5.76], [10.61, 1.81, 0.79], [6.98, 11.18, 10.46], [3.18, 1.17, 6.92], [10.63, 0.35, 8.03], [9.18, 9.05, 11.26], [3.93, 5.94, 4.9]]}}, "density": {"method": "The volume that VASP's r²SCAN+rVV10 gave after the learned potential's quench.", "known_error": "It was 4% from the measured density (root mean square) in 45 oxide glasses and dense films.", "g_per_cm3": 2.48}, "thermal_conductivity": {"method": "Calculated by the harmonic theory of Allen and Feldman, in r²SCAN+rVV10 without spin, by our plane-wave PAW DFT code. That relaxed the cell's atoms again at its volume, to 0.003 eV/Å, and found its force constants by perturbation theory, at 500 eV and Γ. They were interpolated to 4×4×4 wavevectors, with the long-ranged forces of the Born charges. A mode's diffusivity sums its couplings to the others by the heat flux, and we gave that sum's delta function a Gaussian's standard deviation of 1.5 meV, which is four spacings of the lower half of the modes. The modes have Bose–Einstein statistics, and the structure is frozen at every temperature. Anharmonicity, the long free paths of sound waves, any electrons' heat and a film's interfaces are left out.", "known_error": "It usually reads low, and it failed its check on films. For about 55 bulk oxide glasses at room temperature, it gave a median 0.8 of the measured value, and 0.65 to 1.1 for eight in ten. About a quarter of those were measured as diffusivities, which we multiplied by our own heat capacities. For 19 oxide and nitride films the median was 0.8 too, but that range was 0.5 to 1.6, and it predicted the changes between one laboratory's films no better than assuming none. In–Zn and In–Ga–Zn oxides read 0.45 to 0.75, and no oxide of Hf or Zr could be checked. Other temperatures are nearly unchecked, and the cold values can be much lower still, as Si₃N₄'s was at 100 K.", "at_300_k_w_per_m_k": 0.889, "along_x_y_and_z_at_300_k_w_per_m_k": [0.742, 0.998, 0.926], "by_temperature_w_per_m_k": {"100 K": 0.48, "150 K": 0.645, "200 K": 0.754, "250 K": 0.831, "300 K": 0.889, "400 K": 0.967, "500 K": 1.02, "600 K": 1.05}}, "dielectric_response": {"method": "Perturbation theory in r²SCAN+rVV10 by our DFT code, on a shifted 2×2×2 mesh, with the ions' part from the harmonic modes at Γ. One soft mode can dominate that part in a cell.", "known_error": "These weren't themselves checked against measurements. In 356 oxide cells both constants were a median 2% above those of a method in VASP, whose static constant erred by about 25% against measured oxides. That one was 1.6 to 1.8 times too high for five of nine films with much La or Zr, and only 0.4 to 0.6 of the four highest measured constants, those of Nb₂O₅, SrTa₂O₆, LaLuO₃ and a bismuth borate.", "electronic_dielectric_constant": 2.22, "static_dielectric_constant": 4.27, "mean_born_charges_e": {"Ge": 3.19, "O": -1.62, "Si": 3.24}}, "run_times": ["r²SCAN+rVV10 relaxation, perturbation theory with a field and Allen–Feldman sums in our DFT code (99 atoms): 431 s on 16 vCPUs (AMD EPYC)."]}